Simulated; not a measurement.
{"step": "AlBrCl3* → AlCl3* + Br*", "face": "Al₃Ta(110)", "about": "Part of a network of reactions for the thermal atomic layer deposition of Al3Ta on itself. The slab was cut from the crystal at rev-vdW-DF2's lattice (a = 3.846, c = 8.550 Å), and is 8.1 Å thick, with its lowest 57% of atoms held and Al outermost. In rev-vdW-DF2 it had the lowest surface energy of 23 endings of 9 low-index faces that aren't polar, each in its smallest cell, at chemical potentials midway between those of the film's equilibria with its two neighbouring solids. In rev-vdW-DF2's tests of this slab with Cl, CO and an adatom, a finer k-mesh than the energies' moved an energy of adsorption by up to 0.01 eV (0.7%), a wider cell (where the site was the same) by 0.01 eV (0.6%), and more held layers by 0.04 eV (2.3%), where the percentages are of those energies' mean size.", "method": "Plane-wave PAW DFT in our DFT code. rev-vdW-DF2 made the structures and vibrations, from starts that learned potentials proposed, and r²SCAN+rVV10, optB88-vdW and RPBE are single points on those structures. optB88-vdW is close kin to rev-vdW-DF2, so their agreement shows little, and RPBE has no dispersion, so it binds large fragments too weakly. A star marks what is adsorbed. Each fragment is alone in its cell on a clean face, where a film that grows is crowded and rough. Energies are electronic, with no zero-point energy unless they say so. The slab is Al66Ta18, with its lowest 48 atoms held, in a cell of 1.40 nm² by 25 Å, with a dipole correction. Its k-mesh is 2×2 shifted for structures and 3×3 for energies, which are extrapolated from a Gaussian smearing of 0.2 eV. Each energy had a search for lower electronic states. rev-vdW-DF2's also tested for a magnet, and the other methods have spin only where it found one. Wavenumbers are with the slab held still, so by the reduced mass the stretch of a bond to one of its atoms is too low, by up to about half where that atom is much the lighter. Reactants and products are each at their lowest found, and apart, from runs that aren't among those timed here. For a metal complex that any cycle doses, a whole silane, H2, O2, O3 and N2O, that is only among the forms in which it lands from the gas. Atoms count as bonded within 1.22 times the sum of their covalent radii plus 0.1 Å, and hollows of different stacking aren't told apart.", "search": "The learned potential PET-MAD began 18 scans and 40 guesses with the bonds half made, and refined the lowest. DFT tried 1 of the lowest paths, and a lower one may exist. Moves between sites and conformers are taken to be faster than the step. One calculator jumped between all these structures, which is the likely cause of any warning on its trajectory's energy.", "known_errors": ["Against 15 barriers of small molecules on Ru, Rh, Ir and NiAl, derived from measurements (three are those of functionals that match molecular beams, one of them RPBE), the mean absolute error was 0.41 eV (46% of the mean size) in rev-vdW-DF2, 0.50 (55%) in r²SCAN+rVV10, 0.35 (39%) in optB88-vdW and 0.16 (18%) in RPBE. On average rev-vdW-DF2 put the 7 from the gas 0.56 eV (77%) too low, the 5 splittings on the surface 0.29 eV (31%) too low and the 3 recombinations 0.28 eV (22%) too high. In rev-vdW-DF2, 29 differences between them of over 0.2 eV (0.87 on average) were 58% off, and 86% had the right sign. So rev-vdW-DF2 missed our pass mark (0.2 eV and 25%, with differences under 50% off and 85% right in sign). RPBE met it. Trends between faces are barely tested. No measured case had a halogen, a precursor or a large ligand, or was on Mo or a silicide.", "In all 26 whole reactions that were checked against tabulated enthalpies (of metal halides, carbonyls and RuO₄), all four methods put the way from the gaseous precursor to the film too far uphill, by a mean 1.6 to 1.9 eV a molecule (47% to 57% of the mean size). Their spread doesn't show this error, and how it's shared among the steps is unknown.", "A random 162 steps were searched again on PET-MAD alone, about three times as hard and from another seed. In rev-vdW-DF2 its top was over 0.1 eV lower (about 14% of a typical barrier) in 24, and that much higher in 11. Only 10 of the lower ones were converged saddles that lead to the products, and those were at most 0.5 eV lower.", "As a test of the program alone, VASP made r²SCAN+rVV10 single points on the same structures for 1099 steps of smaller fragments without spin. Its barriers differed from our DFT code's by a mean 0.004 eV (0.6% of their mean size), and by at most 0.03."], "outcome": "The top is a saddle that was converged on DFT's forces, with a negative curvature along its mode. DFT relaxations from its two sides gave the structures before and after it. Those could stop at 0.05 eV/Å, so either may be a shelf and no true minimum.", "top_above_the_reactants_eV": {"rev-vdW-DF2": 0.02, "r²SCAN+rVV10": 0.02, "optB88-vdW": 0.01, "RPBE": 0.01, "range": "0.01 eV, of values near zero (0.01 eV without RPBE)"}, "reaction_energy_eV": {"rev-vdW-DF2": -0.25, "r²SCAN+rVV10": -0.27, "optB88-vdW": -0.28, "RPBE": -0.43, "range": "0.18 eV, 59% of their mean size (0.03 eV without RPBE)", "signs": "agree"}, "rates": {"about": "By transition-state theory, at kT/h over the highest in free energy of the top and the two sides, with no tunnelling, diffusion or count of equivalent paths. Where two fragments meet, a constant is per site, and is to be multiplied by both coverages. The adsorbate's atoms vibrate harmonically on a rigid slab, with imaginary modes and those under 50 cm⁻¹ raised to that, which understates the entropy of what is loosely bound.", "°C": [200, 300, 400], "forward": {"rev-vdW-DF2_zero_point_change_to_the_top_eV": 0.0, "rev-vdW-DF2_prefactor_over_the_top_at_300_°C_per_s": "1.5e+12", "log10_rate_constant_per_s": {"rev-vdW-DF2": [12.0, 12.0, 12.1], "r²SCAN+rVV10": [12.0, 12.0, 12.0], "optB88-vdW": [12.0, 12.1, 12.1], "RPBE": [12.1, 12.1, 12.1], "range": [0.1, 0.1, 0.1], "range_without_RPBE": [0.0, 0.1, 0.1]}}, "backward": {"rev-vdW-DF2_zero_point_change_to_the_top_eV": 0.0, "rev-vdW-DF2_prefactor_over_the_top_at_300_°C_per_s": "3.6e+11", "log10_rate_constant_per_s": {"rev-vdW-DF2": [8.8, 9.3, 9.6], "r²SCAN+rVV10": [8.5, 9.0, 9.4], "optB88-vdW": [8.5, 9.0, 9.4], "RPBE": [6.9, 7.7, 8.3], "range": [1.9, 1.6, 1.3], "range_without_RPBE": [0.3, 0.3, 0.2]}}}, "in_rev-vdW-DF2": {"apart": {"AlBrCl3*": "Al to 4 Al and 1 Ta; Br to 1 Al; Cl to 1 Al (×3)", "AlCl3*": "Al to 4 Al and 1 Ta; Cl to 1 Al (×2)", "Br*": "Br to 2 Al"}, "along_the_path": {"before": {"eV_against_the_top_on_the_structures_mesh": -0.01, "parting_Al1–Br2_Å": 2.64, "bonded": "Al to 4 Al and 1 Ta; Br to 1 Al; Cl to 1 Al (×3)"}, "top": {"eV_against_the_top_on_the_structures_mesh": 0.0, "parting_Al1–Br2_Å": 2.93, "bonded": "Al to 4 Al and 1 Ta; Br to 1 Al; Cl to 1 Al (×3)"}, "after": {"eV_against_the_top_on_the_structures_mesh": -0.16, "parting_Al1–Br2_Å": 3.77, "bonded": "Al to 4 Al and 1 Ta; Br to 2 Al; Cl to 1 Al (×3)"}}, "at_the_top": {"bonds_to_the_slab_Å": {"Al1–Ta(s)": [2.73], "Al1–Al(s)": [2.91, 2.93, 2.96, 3.02], "Br2–Al(s)": [2.46], "Cl3–Al(s)": [2.4], "Cl4–Al(s)": [2.41], "Cl5–Al(s)": [2.35]}, "own_bonds_Å": {"Al1–Br2": 2.93, "Al1–Cl3": 2.35, "Al1–Cl4": 2.35, "Al1–Cl5": 2.42}, "bader_charge_e": -1.87, "bader_charges_e": {"Al1": 1.46, "Br2": -0.76, "Cl3": -0.86, "Cl4": -0.86, "Cl5": -0.85}, "work_function_eV": {"clean": 4.01, "with_it": 4.6}, "d_band_centre_of_the_bonded_atoms_when_clean_eV": 0.47, "largest_move_of_a_slab_atom_Å": 0.11, "wavenumbers_cm-1": "38i 40 65 76 128 137 144 154 165 180 181 204 251 315 339", "structure_Å": "Al1 0.00 0.00 1.52; Br2 -1.97 1.94 2.47; Cl3 -1.59 -1.50 2.41; Cl4 1.37 1.67 2.45; Cl5 1.59 -1.63 2.36; Ta(s) -0.05 0.05 -1.21; Al(s) -1.45 2.22 0.08; Al(s) 1.37 -2.12 0.07; Al(s) 1.36 2.20 0.10; Al(s) -1.46 -2.10 0.08"}}, "run_times": ["a search for a fragment's poses with the learned potential PET-MAD (89 atoms): 777 s on 16 vCPUs (Intel Xeon).", "a search for a step's saddles with the learned potential PET-MAD (89 atoms): 787 s on 16 vCPUs (AMD EPYC).", "rev-vdW-DF2 search for a saddle and its ends in our DFT code, with the learned potential PET-MAD choosing the steps (89 atoms): 450 s on 16 vCPUs (AMD EPYC).", "rev-vdW-DF2 relaxation of a slab in our DFT code (84 atoms): 35 s on 16 vCPUs (AMD EPYC).", "rev-vdW-DF2 single point on a slab in our DFT code, with a search for lower electronic states, 3 runs (84 to 89 atoms): 18 to 240 s each on 16 vCPUs (AMD EPYC).", "r²SCAN+rVV10 single point on a slab in our DFT code, with a search for lower electronic states, 2 runs (84 to 89 atoms): 110 to 126 s each on 16 vCPUs (AMD EPYC).", "optB88-vdW single point on a slab in our DFT code, with a search for lower electronic states, 2 runs (84 to 89 atoms): 29 to 41 s each on 16 vCPUs (AMD EPYC).", "RPBE single point on a slab in our DFT code, with a search for lower electronic states, 2 runs (84 to 89 atoms): 28 to 77 s each on 16 vCPUs (AMD EPYC, Intel Xeon).", "rev-vdW-DF2 force constants of an adsorbate by finite differences in our DFT code (89 atoms): 466 s on 16 vCPUs (AMD EPYC)."]}